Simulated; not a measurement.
{"formula": "La5Co2Ag", "space_group": "I4/mcm", "property": "orbital make-up of the electronic states", "method": {"name": "r²SCAN, with Löwdin's projections of the states", "program": "our DFT code", "known_error": "In our tests on 61 crystals, our DFT code and VASP agreed within 0.05 eV on a centre and 1 point on a share nine times in ten, but another choice of orbitals often changes a share by 10 to 60% of itself, and typically moves a centre by 0.1 eV, or by 0.3 for an early metal's d and 0.7 for a metal's p."}, "notes": ["Our DFT code projects the states on free atoms' orbitals, made orthogonal by Löwdin's method, and our own script averages over energy, so counts and shares are approximate.", "A shell's centre is the mean energy of the middle 80% of its filled states, over all its element's atoms, and its marks are the means around their 10% and 90% points. Its count includes its share of the bonds, so a formally empty shell has one too.", "Energies are from the Fermi level, and states are counted down to −12 eV, or −17 for La 5d. A shell may have gaps between its marks, so its centre is a mean and needn't be a level. Weight in a distant band can pull a mark far out, and the centre too.", "Densities of states are of both spins, and are converged to about 5%, except beside narrow peaks and in dips. Those at the Fermi level are averaged over about 0.1 eV, so beside a steep edge they take in its tail.", "The rest of the states lies in shells that aren't named, such as most elements' outer s, or in no orbital, as between the atoms. Most metals' empty p shells aren't projected on, so their neighbours' counts and shares take in part of that weight.", "The d shell of La is wide enough to take in part of the neighbours' states, so its weight in the filled states and at the Fermi level can be too high.", "The f shell of La is empty in the free atom, so its count is mixed in from other states, and its weight in the filled states and at the Fermi level depends much on the projection.", "The remaining notes are on the crystal's structure and ground state.", "r²SCAN puts the magnetic metals Cr, Fe and Co too low in energy beside many of their compounds, so one that has been made can seem unstable, most of all where that element is among its competing phases.", "r²SCAN can give a metal moments that are too large, or that the real one lacks, and can choose the wrong order."], "caution": "The crystal's structure or ground state is in some doubt; see the notes after the results.", "values": {"filled_shells": {"La 5d": {"electrons_per_atom": 2.3, "centre_eV": -1.52, "lower_mark_eV": -3.4, "upper_mark_eV": -0.3}, "La 4f": {"electrons_per_atom": 0.2, "centre_eV": -1.12, "lower_mark_eV": -2.7, "upper_mark_eV": -0.2}, "Co 3d": {"electrons_per_atom": 7.8, "centre_eV": -1.71, "lower_mark_eV": -2.4, "upper_mark_eV": -0.8}, "Ag 4d": {"electrons_per_atom": 9.7, "centre_eV": -5.04, "lower_mark_eV": -5.1, "upper_mark_eV": -5.0}}, "states_at_the_fermi_level_per_eV_per_atom": 0.69, "mean_states_per_eV_per_atom_in_ranges_from_the_fermi_level": {"−1.5 to 0 eV": 1.25, "−0.3 to 0 eV": 0.87, "0 to 0.3 eV": 0.86, "0 to 1.5 eV": 1.39}, "shares_at_the_fermi_level_percent": {"La 5d": 61, "Co 3d": 14, "La 4f": 7, "the rest": 17}, "states_at_the_fermi_level_per_eV_per_atom_of_its_element": {"La 5d": 0.68, "La 4f": 0.075, "Co 3d": 0.39, "Ag 4d": 0.021}}, "structure": {"cell": {"a": 7.998, "c": 13.747}, "sites": [["La", "4c", 0, 0, 0], ["La", "16l", 0.1578, 0.6578, 0.1321], ["Co", "8h", 0.3654, 0.8654, 0], ["Ag", "4a", 0, 0, 0.25]], "relaxed_in": "r²SCAN", "starting_structure": "a calculated one from the Alexandria database"}, "ground_state": {"method": "r²SCAN", "program": "our DFT code", "energy_above_hull_meV_per_atom": 57, "magnetic_order": "antiferromagnetic"}, "notes_on_the_results": {"notes": ["Within 1.5 eV of the Fermi level the density of states, per eV and atom and averaged over about 0.1 eV, is highest (1.92) at +0.95 eV. Within 1.5 eV of the Fermi level it is lowest (0.69) at the Fermi level.", "The remaining notes are on the crystal's structure and ground state.", "In its magnetic order, a distortion strains the crystal by up to 0.7% and shifts atoms by up to 0.03 Å, which is averaged out in the structure that is given."]}, "run_times": {"this_property": ["Our DFT code, r²SCAN single point with density of states (32 atoms, 4×4×4 k-mesh, 384-point k-mesh for the density of states, spin-polarised): 7.3 min on 16 vCPUs (AMD EPYC)."]}}